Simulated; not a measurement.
{"formula": "BiInS3", "space_group": "P2_1/m", "property": "Seebeck coefficient against doping and temperature", "of": {"carriers": "electrons"}, "method": {"name": "Boltzmann equation at a constant relaxation time, on r²SCAN's bands with spin–orbit coupling and without rVV10", "program": "The DFT code and BoltzTraP2 26.3.1", "known_error": "In our only tests with gaps over 1 eV in r²SCAN, on three oxides and TiCoSb, whose gaps reach 2.2 eV, it fell short of all 14 measured coefficients, typically by a third. Our checks add no k-points between the lines that a note describes, so a value can occasionally be off by several times what they show, above all where many bands cross near an edge, as in a supercell."}, "notes": ["Each mass is that of one parabolic band with as many electrons and the same conductivity or Seebeck coefficient. Those are of the electrons alone, and count the undoped crystal's own among them.", "The values without an axis are for grains of all orientations side by side. In so low a symmetry the axes are the conductivity's principal ones, which are found anew at each doping and temperature.", "While one sign of carrier conducts, the coefficient depends on how the relaxation time changes with energy, and not on its length. The second set of values has scattering in proportion to the density of states, which in doped crystals missed measurements by more, nearly always falling short, and sometimes had the wrong sign.", "The highest power factor is sought among the dopings of 10¹⁷ to 10²¹ per cm³ that give the coefficient the carriers' own sign, and leave the Fermi level within 0.5 eV of the gap.", "Doping only moves the Fermi level in the static crystal's bands, which is crude at 10²¹ per cm³. Phonon drag and polarons are left out, and whether the crystal can be so doped or so heated isn't calculated.", "The remaining notes are on the crystal's structure and ground state.", "Without spin–orbit coupling, the gap in r²SCAN+rVV10 of a compound of Pb, Bi or Po can be far wider than the real one, as it is in PbTe and Bi₂Te₃.", "With spin–orbit coupling a gap in r²SCAN+rVV10 is usually too narrow, so it needn't be nearer the real one than the gap without."], "caution": "Some of these results are doubtful; see the notes after them.", "values": {"net_doping_per_cm3": [1e+18, 1e+19, 1e+20, 1e+21], "seebeck_coefficient_microvolt_per_K": {"300 K": [-405, -217, -81, -18], "600 K": [-515, -320, -150, -39], "900 K": [-539, -386, -202, -64]}, "seebeck_coefficient_with_scattering_by_density_of_states_microvolt_per_K": {"300 K": [-344, -157, -26, 3], "600 K": [-436, -242, -71, 10], "900 K": [-490, -301, -117, 2]}, "seebeck_coefficient_by_axis_microvolt_per_K": {"best conducting": {"300 K": [-408, -219, -84, -28], "600 K": [-520, -326, -158, -47], "900 K": [-561, -394, -211, -67]}, "second": {"300 K": [-407, -219, -82, 1], "600 K": [-512, -317, -144, -19], "900 K": [-513, -375, -190, -49]}, "third": {"300 K": [-390, -201, -63, 41], "600 K": [-487, -292, -121, -4], "900 K": [-468, -355, -173, -86]}}, "conductivity_over_relaxation_time_1e18_per_ohm_m_s": {"300 K": [0.062, 0.6, 4.8, 21], "600 K": [0.049, 0.48, 4.1, 19], "900 K": [0.04, 0.37, 3.3, 17]}, "conductivity_over_relaxation_time_by_axis_1e18_per_ohm_m_s": {"best conducting": {"300 K": [0.11, 1.1, 8.8, 46], "600 K": [0.089, 0.88, 7.6, 41], "900 K": [0.075, 0.7, 6.3, 37]}, "second": {"300 K": [0.055, 0.54, 4.4, 14], "600 K": [0.044, 0.43, 3.6, 13], "900 K": [0.035, 0.32, 2.8, 12]}, "third": {"300 K": [0.021, 0.2, 1.3, 2.3], "600 K": [0.014, 0.14, 1.0, 2.4], "900 K": [0.01, 0.092, 0.74, 2.6]}}, "undoped_seebeck_coefficient_microvolt_per_K": {"600 K": -291, "900 K": -132}, "undoped_seebeck_coefficient_with_scattering_by_density_of_states_microvolt_per_K": {"600 K": -866, "900 K": -554}, "undoped_seebeck_coefficient_by_axis_microvolt_per_K": {"best conducting": {"600 K": -462, "900 K": -286}, "second": {"600 K": -102, "900 K": 20}, "third": {"600 K": -38, "900 K": 160}}, "undoped_conductivity_over_relaxation_time_1e18_per_ohm_m_s": {"600 K": 0.00023, "900 K": 0.013}, "undoped_conductivity_over_relaxation_time_by_axis_1e18_per_ohm_m_s": {"best conducting": {"600 K": 0.00038, "900 K": 0.021}, "second": {"600 K": 0.00023, "900 K": 0.013}, "third": {"600 K": 7.9e-05, "900 K": 0.0045}}, "undoped_carriers_of_each_sign_per_cm3": {"600 K": 3200000000000000.0, "900 K": 2.2e+17}, "fermi_level_above_the_conduction_band_bottom_eV": {"300 K": [-0.06, 0.01, 0.13, 0.35], "600 K": [-0.18, -0.06, 0.09, 0.34], "900 K": [-0.33, -0.16, 0.04, 0.33]}, "conductivity_mass_in_electron_masses": {"300 K": [0.46, 0.47, 0.59, 1.4], "600 K": [0.57, 0.59, 0.69, 1.5], "900 K": [0.75, 0.76, 0.86, 1.6]}, "seebeck_mass_in_electron_masses": {"300 K": [0.5, 0.52, 0.61, 0.61], "600 K": [0.59, 0.6, 0.66, 0.65], "900 K": [0.67, 0.67, 0.7, 0.72]}, "highest_power_factor_over_relaxation_time_1e10_W_per_m_K2_s": {"300 K": 3.4, "600 K": 9.3, "900 K": 14}, "doping_at_that_power_factor_per_cm3": {"300 K": 4e+19, "600 K": 1e+20, "900 K": 2e+20}, "seebeck_coefficient_at_that_power_factor_microvolt_per_K": {"300 K": -122, "600 K": -141, "900 K": -162}, "gap_of_these_bands_eV": 1.1}, "structure": {"cell": {"a": 6.535, "b": 3.887, "c": 9.791, "beta": 92.66}, "sites": [["Bi", "2e", 0.1092, 0.25, 0.3512], ["In", "2e", 0.7436, 0.25, 0.9946], ["S", "2e", 0.0713, 0.25, 0.851], ["S", "2e", 0.4269, 0.25, 0.1474], ["S", "2e", 0.748, 0.25, 0.4799]], "relaxed_in": "r²SCAN+rVV10", "starting_structure": "a calculated one from the Materials Project"}, "ground_state": {"method": "r²SCAN+rVV10", "program": "dft", "energy_above_hull_meV_per_atom": 29, "magnetic_order": "none"}, "notes_on_the_results": {"notes": ["The undoped crystal's own electrons and holes change the coefficient by 10 μV/K or more up to 10¹⁸ per cm³ at 900 K, and the second set's often at heavier doping and lower temperature too. Those values hang on the gap, and on giving electrons and holes the same relaxation time. r²SCAN usually makes a gap too narrow. HSE06 gives these bands a gap of 1.39 eV.", "The bands have a gap of 1.10 eV, against a gap of 1.60 eV without spin–orbit coupling.", "Within 0.3 eV of their bottom, the conduction bands have minima at the zone-boundary point k = (0, 0, 0.5) (one valley). Here k is in the reciprocal axes of the conventional cell. Valleys with a barrier of under 15 meV between them count as one. Where two bands cross, the interpolation can make the crossing look like a valley.", "The sums count the calculated bands' states within 1.2 eV of the band edges, with BoltzTraP2's limit on the Fermi function's argument (fd._FD_XMAX) set to 60. For the second set, our script finds the mean squared velocity at each energy in bins of 0.005 meV, on up to eight randomly shifted k-meshes.", "BoltzTraP2 interpolated the bands from 1,272 k-points that symmetry leaves distinct, and misses further points near the edges by about 1 meV. The crystal's lattice planes lie up to 9.8 Å apart, so each k-point near a band edge was put on a line of 12 across the zone, at right angles to those planes. As a check, the sums were repeated with lines of half as many, and with a Fourier series that is smoother from one line to the next, each time with other random shifts. That changes the given tables of Seebeck coefficients and conductivities by 2% or less, with a coefficient's size taken as at least 86 μV/K and at most 500.", "The undoped values hang on the gap, and the coefficient above all on the assumption that electrons and holes have the same relaxation time. At 600 K they hold only for a perfect crystal, since a real one's defects can outnumber so few carriers. At 300 K so few carriers cross the gap that they aren't given.", "The remaining notes are on the crystal's structure and ground state.", "The crystal lies 29 meV per atom above another structure of this formula, one built by analogy with a form of InSbS₃, in space group Pnma."]}, "run_times": {"this_property": ["r²SCAN single point, 2 runs (10 atoms): 7 s (36 k-points) and 39 s (150 k-points) on 4 vCPUs.", "r²SCAN single point with band energies (10 atoms, 36 k-points, bands at 102 k-points): 7 s on 16 vCPUs (Intel Xeon).", "r²SCAN single point with band energies, 3 runs (10 atoms, 36 k-points): from 11 s (bands at 35 k-points) to 15 s (bands at 46 k-points) on 4 vCPUs (Intel Xeon), summing to 40 s.", "r²SCAN+SOC single point with band energies, 3 runs (10 atoms, 36 k-points): from 12 s (bands at 48 k-points) to 30 s (bands at 238 k-points) on 16 vCPUs (AMD EPYC), summing to 70 s.", "r²SCAN+SOC single point with band energies, 4 runs (10 atoms, 36 k-points): from 40 s (bands at 193 k-points) to 70 s (bands at 192 k-points) on 16 vCPUs (Intel Xeon), summing to 3.3 min.", "BoltzTraP2, band interpolation and Boltzmann transport, 3 runs (10 atoms, 11 bands): from 20 s to 21 s (both of those: 1,272 irreducible k-points) on 4 vCPUs (Intel Xeon), summing to 62 s.", "BoltzTraP2, band interpolation and search for valleys (10 atoms, 11 bands, 509 irreducible k-points): 3 s on 4 vCPUs (AMD EPYC).", "Together these used 83 vCPU-minutes."]}}